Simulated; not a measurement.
{"formula": "Tb7MnI12", "space_group": "R-3", "property": "phonon spectrum", "method": {"name": "harmonic phonons by finite displacements in r²SCAN+rVV10", "program": "Our DFT code for the forces and phonopy 4.13 for the interpolation, with our own scripts for the force constants and sums", "known_error": "In our tests of r²SCAN on magnetic insulators, mostly with a U, the highest optical frequency at Γ, without any longitudinal shift, was typically 1% from the measured one and at worst 35% (17 crystals), and the entropy, which lacks the spins' part, up to 22% too low (4)."}, "notes": ["The force constants are from frozen waves at 4 distinct wavevectors, on a superlattice that is at least 19 Å across.", "The sums over the modes are given whether or not the crystal survives to each temperature, and leave out anharmonicity, thermal expansion and the spins' part.", "The sums also lack the part of the 4f electrons that are held in the core.", "An instability between the calculated wavevectors could be missed, as could a weak one to a uniform strain.", "The Debye temperature is that of a Debye spectrum with the same mean frequency, and can lie far from the usual one, which rests on the sound waves.", "The dispersion's lines are in the reciprocal axes of the conventional cell, and run from Γ up to the wave that doubles the primitive cell. A point with * is interpolated, which is least sure for the lowest branches, and can make a real mode imaginary. Without the LO–TO splitting, its longitudinal modes may be too low at ζ = 0, and any interpolated point is less sure.", "Wavevectors q are in the reciprocal axes of the conventional cell. After ≡ comes the shortest equivalent one.", "Our tests of these vibrations against measurement had no crystal with a partly filled 4f shell in the core.", "The values leave out spin–orbit coupling.", "The remaining notes are on the crystal's structure and ground state.", "Tb is calculated as trivalent, with its 4f electrons held in the core, so their moment and levels are left out. Its PAW file is pslibrary's, regenerated with an added f projector that was set by agreement with VASP.", "The ground state leaves out spin–orbit coupling, which may narrow or close its gap.", "Without a U, the gap in r²SCAN+rVV10 of a compound with moments on an open d shell can be several times too narrow.", "r²SCAN+rVV10 can choose the wrong magnetic order, or give one to a crystal that really has none."], "caution": "Some of these results are doubtful; see the notes after them.", "values": {"has_imaginary_modes": false, "highest_frequency_cm-1": 224, "optical_frequencies_at_gamma_cm-1": [36, 37, 40, 40, 44, 44, 44, 44, 47, 48, 52, 52, 57, 60, 60, 64, 67, 67, 76, 79, 79, 85, 85, 85, 86, 87, 87, 93, 93, 101, 102, 104, 104, 105, 106, 106, 110, 110, 110, 112, 113, 113, 116, 116, 125, 126, 126, 128, 131, 131, 133, 134, 140, 140, 216, 219, 219], "frequencies_at_zone_boundary_cm-1": {"q = (0, 1/2, 1) ≡ (1/2, 1/2, 0)": [24, 28, 31, 36, 37, 38, 40, 40, 41, 46, 47, 47, 50, 52, 56, 60, 65, 65, 67, 68, 69, 74, 76, 76, 79, 82, 84, 85, 87, 89, 91, 93, 98, 98, 100, 100, 101, 103, 104, 107, 108, 111, 111, 115, 116, 117, 118, 124, 127, 128, 132, 133, 136, 138, 140, 142, 144, 215, 220, 224], "q = (1/2, 0, 1/2)": [24, 25, 28, 29, 35, 39, 39, 40, 40, 42, 44, 47, 50, 54, 56, 59, 65, 65, 65, 66, 68, 76, 79, 80, 80, 82, 84, 85, 86, 88, 93, 96, 98, 98, 99, 102, 104, 104, 106, 106, 112, 113, 116, 116, 117, 118, 121, 123, 125, 126, 127, 127, 131, 132, 143, 144, 146, 217, 219, 222], "q = (0, 0, 3/2) ≡ (0, 1, 1/2)": [28, 28, 29, 35, 39, 39, 40, 45, 45, 47, 48, 48, 49, 56, 56, 59, 67, 68, 68, 69, 69, 77, 77, 77, 77, 78, 80, 86, 86, 86, 92, 92, 93, 97, 97, 101, 101, 103, 103, 103, 106, 112, 116, 116, 118, 118, 120, 123, 124, 124, 126, 130, 130, 138, 148, 150, 150, 215, 222, 222]}, "dispersion_cm-1": {"(ζ, 0, 0)": {"ζ = 0": [0, 0, 0, 36, 37, 41, 41, 44, 44, 44, 44, 47, 47, 52, 52, 57, 61, 61, 64, 67, 67, 76, 79, 79, 85, 85, 85, 86, 87, 87, 93, 93, 101, 102, 104, 104, 105, 106, 106, 110, 110, 110, 112, 113, 113, 116, 116, 125, 126, 126, 128, 131, 131, 133, 134, 140, 140, 216, 219, 219], "ζ = 3/4*": [26, 28, 33, 36, 37, 37, 37, 42, 44, 44, 44, 47, 50, 52, 54, 60, 64, 66, 66, 68, 68, 74, 77, 78, 79, 81, 81, 87, 88, 89, 92, 93, 95, 99, 100, 100, 101, 102, 104, 106, 108, 111, 112, 113, 115, 117, 119, 125, 127, 128, 131, 133, 134, 137, 140, 143, 144, 215, 221, 223], "ζ = 3/2": [24, 28, 31, 36, 37, 38, 40, 40, 41, 46, 47, 47, 50, 52, 56, 60, 65, 65, 67, 68, 69, 74, 76, 76, 79, 82, 84, 85, 87, 89, 91, 93, 98, 98, 100, 100, 101, 103, 104, 107, 108, 111, 111, 115, 116, 117, 118, 124, 127, 128, 132, 133, 136, 138, 140, 142, 144, 215, 220, 224]}, "(ζ, ζ, 0)": {"ζ = 0": [0, 0, 0, 36, 37, 41, 41, 44, 44, 44, 44, 47, 47, 52, 52, 57, 61, 61, 64, 67, 67, 76, 79, 79, 85, 85, 85, 86, 87, 87, 93, 93, 101, 102, 104, 104, 105, 106, 106, 110, 110, 110, 112, 113, 113, 116, 116, 125, 126, 126, 128, 131, 131, 133, 134, 140, 140, 216, 219, 219], "ζ = 1/3*": [19, 23, 34, 35, 36, 38, 39, 40, 42, 45, 45, 48, 50, 51, 55, 60, 63, 65, 66, 67, 69, 75, 76, 78, 80, 82, 85, 85, 88, 89, 91, 93, 97, 99, 99, 101, 102, 105, 105, 107, 108, 111, 111, 114, 114, 117, 118, 124, 127, 127, 131, 132, 135, 137, 137, 141, 144, 215, 219, 223], "ζ = 1/2": [24, 28, 31, 36, 37, 38, 40, 40, 41, 46, 47, 47, 50, 52, 56, 60, 65, 65, 67, 68, 69, 74, 76, 76, 79, 82, 84, 85, 87, 89, 91, 93, 98, 98, 100, 100, 101, 103, 104, 107, 108, 111, 111, 115, 116, 117, 118, 124, 127, 128, 132, 133, 136, 138, 140, 142, 144, 215, 220, 224]}, "(0, 0, ζ)": {"ζ = 0": [0, 0, 0, 36, 37, 41, 41, 44, 44, 44, 44, 47, 47, 52, 52, 57, 61, 61, 64, 67, 67, 76, 79, 79, 85, 85, 85, 86, 87, 87, 93, 93, 101, 102, 104, 104, 105, 106, 106, 110, 110, 110, 112, 113, 113, 116, 116, 125, 126, 126, 128, 131, 131, 133, 134, 140, 140, 216, 219, 219], "ζ = 3/4*": [29, 32, 32, 34, 35, 35, 36, 42, 42, 43, 43, 45, 52, 54, 54, 59, 64, 64, 66, 66, 66, 76, 78, 78, 81, 82, 82, 87, 87, 90, 92, 94, 94, 100, 100, 100, 101, 101, 106, 109, 109, 111, 114, 114, 115, 119, 119, 126, 127, 127, 131, 131, 132, 136, 141, 143, 143, 217, 221, 221], "ζ = 3/2": [28, 28, 29, 35, 39, 39, 40, 45, 45, 47, 48, 48, 49, 56, 56, 59, 67, 68, 68, 69, 69, 77, 77, 77, 77, 78, 80, 86, 86, 86, 92, 92, 93, 97, 97, 101, 101, 103, 103, 103, 106, 112, 116, 116, 118, 118, 120, 123, 124, 124, 126, 130, 130, 138, 148, 150, 150, 215, 222, 222]}}, "density_of_states": {"bin_width_cm-1": 20, "percent_of_modes": [1, 11, 15, 15, 17, 20, 12, 5, 0, 0, 3, 2]}, "mean_frequency_cm-1": 92, "mean_frequency_by_element_cm-1": {"Tb": 99, "Mn": 201, "I": 79}, "debye_temperature_of_the_mean_frequency_K": 177, "widest_gap_cm-1": 65, "branch_groups": [{"branches": 57, "range_cm-1": [0, 150], "kinetic_energy_percent": {"I": 63, "Tb": 36}}, {"branches": 3, "range_cm-1": [215, 224], "kinetic_energy_percent": {"Mn": 87, "Tb": 13}}], "zero_point_energy_meV_per_atom": 17.1, "vibrational_free_energy_meV_per_atom": {"50 K": 15, "100 K": 6, "200 K": -27, "298 K": -71, "600 K": -253, "1000 K": -555}, "vibrational_entropy_J_per_K_mol_atoms": {"50 K": 10.4, "100 K": 23.1, "200 K": 38.9, "298 K": 48.6, "600 K": 65.8, "1000 K": 78.5}, "isochoric_heat_capacity_J_per_K_mol_atoms": {"50 K": 14.8, "100 K": 21.2, "200 K": 23.9, "298 K": 24.5, "600 K": 24.8, "1000 K": 24.9}, "isochoric_specific_heat_at_298_K_J_per_g_K": 0.182, "mean_on_site_force_constant_N_per_m": {"Tb": 107, "Mn": 138, "I": 54}, "rms_displacement_along_one_axis_at_298_K_Å": {"Tb": 0.11, "Mn": 0.1, "I": 0.136}, "rms_displacement_along_one_axis_at_0_K_Å": {"Tb": 0.037, "Mn": 0.043, "I": 0.046}, "rms_displacement_by_axis_at_298_K_Å": {"Tb": {"c": 0.112, "perpendicular to c": 0.109}, "Mn": {"c": 0.105, "perpendicular to c": 0.098}, "I": {"c": 0.138, "perpendicular to c": 0.135}}}, "structure": {"cell": {"a": 15.415, "c": 10.676}, "sites": [["Tb", "3a", 0, 0, 0], ["Tb", "18f", 0.0445, 0.1609, 0.3579], ["Mn", "3b", 0, 0, 0.5], ["I", "18f", 0.016, 0.5874, 0.1601], ["I", "18f", 0.0508, 0.1823, 0.8401]], "relaxed_in": "r²SCAN+rVV10", "starting_structure": "a calculated one from the Materials Project"}, "ground_state": {"method": "r²SCAN+rVV10", "program": "our DFT code", "energy_above_hull_meV_per_atom": 3, "magnetic_order_without_4f_moments": "antiferromagnetic"}, "notes_on_the_results": {"notes": ["No Born charges could be had, so the LO–TO splitting is left out near Γ, and the top of each band of modes may be too low. So may the highest frequency, and any gap between the bands may be too wide or not be real.", "The zone's boundary is listed only where a wave doubles the cell. The softest mode there has 50% of its kinetic energy on I and 48% on Tb. Tb moves furthest.", "The forces are those of its calculated antiferromagnetic order at 0 K."]}, "run_times": {"this_property": ["Our DFT code, r²SCAN+rVV10 single point, 33 runs (40 atoms, 4×4×4 k-mesh, spin-polarised): 4.2 to 22 min each on 16 vCPUs, summing to 7.2 h.", "Our DFT code, r²SCAN+rVV10 single point, 64 runs (80 atoms, 32 k-points, spin-polarised): 8.0 to 31 min each on 32 vCPUs, summing to 20 h.", "Our DFT code, PBEsol+U single point, 3 runs (40 atoms, spin-polarised): from 27 s (2×2×2 k-mesh) to 2.0 min (32 k-points) on 16 vCPUs, summing to 3.2 min.", "Our DFT code, PBEsol+U search for the lowest filling of the orbitals (40 atoms, 4 k-points, spin-polarised, light settings): 90 s on 4 vCPUs (Intel Xeon).", "Our DFT code, PBEsol+U relaxation, 2 runs (40 atoms, spin-polarised): 3.4 min (32 k-points, 2 steps) and 11 min (3×3×3 k-mesh, 10 steps) on 16 vCPUs (Intel Xeon).", "Our DFT code, PBEsol+U single point with band energies (40 atoms, 32 k-points, bands at 41 k-points, spin-polarised): 4.9 min on 32 vCPUs (Intel Xeon).", "Our DFT code, PBEsol+U single point with band energies, 2 runs (40 atoms, 32 k-points, spin-polarised): 5.6 min (bands at 19 k-points) and 7.3 min (bands at 27 k-points) on 16 vCPUs (Intel Xeon).", "phonopy, phonon spectrum and thermal properties from given force constants (20 atoms): 2 s on 4 vCPUs (AMD EPYC).", "phonopy, phonon density of states from given force constants (20 atoms): 2 s on 4 vCPUs (AMD EPYC).", "phonopy, phonon dispersion from given force constants (20 atoms): 2 s on 4 vCPUs (AMD EPYC).", "Together these used 756 vCPU-hours."]}}